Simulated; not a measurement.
{"formula": "Ba2MgIn2As4", "space_group": "C2/m", "property": "Bader charges", "method": {"name": "r²SCAN+rVV10, with Bader's analysis of the density", "program": "our DFT code", "known_error": "In our tests on over 100 crystals, our DFT code's and VASP's mean charges of an element differed by 0.01 e in the median, and by about 0.3 e at most, in perchlorates, where our DFT code's match a calculation with all the electrons."}, "notes": ["Sites are numbered by element in the order of the structure's list, and are given only where an element's atoms differ by 0.05 e or more.", "A Bader charge is not an oxidation state: in a salt it's usually smaller, and in an alloy it also counts how the atoms share the space.", "Our own script averages the atoms' charges, and gives any maximum of the density on a bond between two like atoms of a non-metal or metalloid to those atoms."], "caution": "The crystal's structure or ground state is in some doubt; see the notes after the results.", "values": {"mean_charges_e": {"Ba": 1.34, "Mg": 1.61, "In": 0.69, "As": -1.42}, "charges_of_unlike_sites_e": {"As1": -1.22, "As2": -1.62}, "mean_basin_volumes_Å3": {"Ba": 27.9, "Mg": 7.4, "In": 21.4, "As": 35.4}}, "structure": {"cell": {"a": 16.433, "b": 4.176, "c": 7.582, "beta": 107.84}, "sites": [["Ba", "4i", 0.1195, 0, 0.5448], ["Mg", "2a", 0, 0, 0], ["In", "4i", 0.335, 0, 0.0027], ["As", "4i", 0.2204, 0, 0.2183], ["As", "4i", 0.4867, 0, 0.2379]], "relaxed_in": "r²SCAN+rVV10", "starting_structure": "a calculated one from the Alexandria database"}, "ground_state": {"method": "r²SCAN+rVV10", "program": "our DFT code", "energy_above_hull_meV_per_atom": 62, "magnetic_order": "none"}, "notes_on_the_results": {"notes": ["The remaining notes are on the crystal's structure and ground state.", "In r²SCAN+rVV10, a gap as narrow as this crystal's is often half the real one, or less."]}, "run_times": {"this_property": ["Our DFT code, r²SCAN+rVV10 single point with Bader charges (9 atoms, 160 k-points): 33 s on 4 vCPUs (AMD EPYC)."]}}